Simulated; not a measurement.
{"formula": "RbOs2O6", "space_group": "Fd-3m", "property": "relaxed structure and ground state", "method": {"name": "r²SCANh", "program": "dft", "in_general": "The crystal is relaxed with density functional theory in a plane-wave PAW code, using r²SCANh, a hybrid of r²SCAN with a tenth of exact exchange, with spin. DFT starts from a learned potential's guess (PET-MAD or PET-OMat) where that lies near the starting structure, and from the starting structure too where the guess goes far. A few collinear magnetic orders are tried wherever a moment survives, and the relaxation keeps the starting symmetry unless such an order lowers it. All this is at 0 K, for perfectly ordered crystals, without zero-point energy, spin–orbit coupling, a Hubbard U or long-range dispersion forces. Here r²SCAN relaxes each crystal first and searches its magnetic orders. r²SCANh then relaxes it again on a coarser k-mesh, and its energy is corrected to the usual mesh by the change that r²SCAN shows between the two. That leaves an error of about 2 meV per atom in an insulator, and up to 20 in a metal. Where both functionals give a crystal no moments and a gap of over 0.15 eV, and r²SCAN shows that the coarser mesh displaces its structure, that is corrected in the same way."}, "notes": ["r²SCANh began from r²SCAN's result, and ran on a coarser k-mesh. Its energy is corrected to the usual mesh by the change that r²SCAN shows between the two, which in a metal leaves it uncertain by 5 to 20 meV per atom."], "caution": "Some of these results are doubtful; see the notes after them.", "structure": {"origin_choice": 2, "cell": {"a": 10.086}, "sites": [["Rb", "8a", 0.125, 0.125, 0.125], ["Os", "16d", 0.5, 0.5, 0.5], ["O", "48f", 0.4338, 0.125, 0.125]], "relaxed_in": "r²SCANh", "starting_structure": "a measured one from the Crystallography Open Database", "before_relaxation": {"space_group": "Fd-3m", "origin_choice": 2, "cell": {"a": 10.114}, "sites": [["Rb", "8a", 0.125, 0.125, 0.125], ["Os", "16d", 0.5, 0.5, 0.5], ["O", "48f", 0.4332, 0.125, 0.125]]}}, "values": {"volume_Å3_per_atom": 14.25, "density_g_per_cm3": 7.27, "formation_energy_eV_per_atom": -1.27, "band_gap_eV": 0.0, "magnetic_order": "antiferromagnetic", "net_spin_moment_μB_per_formula_unit": 0.0, "largest_atomic_spin_moment_μB": 0.88}, "measured": ["Measured at 300 K: a = 10.114 Å (Galati et al., Journal of Materials Chemistry, 2006; COD 7202515). The relaxed volume is 0.8% smaller. In the measured cell, the relaxed fractional coordinates put every atom within 0.01 Å of its measured place."], "notes_on_the_results": {"notes": ["Relaxed RbOs₂O₆: space group Fd-3m, 18 atoms in the primitive cell, 14.25 Å³ per atom, 7.27 g/cm³", "Neighbours: Rb has 18 O (6 at 3.11 and 12 at 3.62 Å). Os has 6 O at 1.90 Å [OsO₆ octahedron]. O has 2 Os at 1.90 Å (139° apart) and 3 Rb (1 at 3.11 and 2 at 3.62 Å). The shortest Os–Os distance is 3.57 Å.", "Formation energy: −1.270 eV per atom, from bcc Rb (space group Im-3m), hcp Os (space group P6_3/mmc) and O₂ molecules.", "Magnetism: undecided, since r²SCANh can't rank its best parallel and opposed orders. The results here are for the one that is antiferromagnetic, with no net moment. Spins are opposed in 2/3 of the Os–Os pairs at 3.57 Å. The spins form (210) layers 1.1 Å apart, two up and two down. The moments within atomic spheres, whose radii are about 0.4 of each atom's shortest bond and so grow with it, are Os ±0.88; O ±0.06 and 0.00 μB. r²SCAN searched the magnetic orders from six collinear starts, and its best with opposed spins was then relaxed in r²SCANh, as were parallel spins. In r²SCANh it lies 60 meV per Os below them, give or take 90 on these k-meshes, which is too little to rank them. The order that can't be ranked against this one has a net moment. In r²SCAN itself, the best order with opposed spins lies 63 meV per Os below parallel spins.", "This order shifts atoms by up to 0.07 Å, which is averaged out in the structure above.", "r²SCAN had relaxed the crystal to 14.36 Å³ per atom.", "Band gap (r²SCANh): none, so it is a metal. The run keeps the crystal's symmetry, so it would miss a gap that needs orbitals or charges to order."]}, "run_times": {"this_calculation": ["r²SCAN single point, 11 runs: from 17 s to 64 s (both of those: 18 atoms, 4×4×4 k-mesh, spin-polarised, light settings) on 4 vCPUs (Intel Xeon), summing to 7.5 min.", "r²SCAN single point, 7 runs (36 atoms, spin-polarised): from 21 s (32 k-points, light settings) to 79 s (245 k-points) on 16 vCPUs (AMD EPYC), summing to 4.8 min.", "r²SCAN relaxation, 4 runs (spin-polarised): from 12 s (18 atoms, 6×6×6 k-mesh, 4 steps) to 76 s (36 atoms, 72 k-points, 7 steps) on 16 vCPUs, summing to 2.5 min.", "r²SCAN+U single point, 16 runs (18 atoms): from 7 s (3×3×3 k-mesh, spin-polarised, light settings) to 88 s (4×4×4 k-mesh, spin-polarised) on 4 vCPUs, summing to 12 min.", "r²SCAN+U single point, 4 runs (spin-polarised): from 9 s (36 atoms, 32 k-points, light settings) to 81 s (18 atoms, 7×7×7 k-mesh) on 16 vCPUs, summing to 1.9 min.", "r²SCAN+U search for the lowest filling of the orbitals, 2 runs (18 atoms, 2×2×2 k-mesh, spin-polarised, light settings): 39 s to 4.9 min each on 4 vCPUs (Intel Xeon).", "r²SCANh single point, 5 runs (36 atoms, 16 k-points, spin-polarised): 4.4 to 10 min each on 32 vCPUs (AMD EPYC), summing to 30 min.", "r²SCANh single point, 2 runs (18 atoms, 32 k-points): 20 to 41 s each on 16 vCPUs.", "PBEsol+U single point, 10 runs (36 atoms, 4 k-points, spin-polarised): 10 to 51 s each on 4 vCPUs, summing to 4.6 min.", "PBEsol+U search for the lowest filling of the orbitals, 2 runs (36 atoms, 4 k-points, spin-polarised, light settings): 3.5 to 14 min each on 4 vCPUs (Intel Xeon).", "r²SCANh relaxation, 2 runs (36 atoms, 16 k-points, spin-polarised, 5 steps): 12 to 14 min each on 32 vCPUs (AMD EPYC).", "Together these used 36 vCPU-hours."]}}